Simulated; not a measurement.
{"formula": "C14H10O4", "space_group": "P2/c", "property": "refractive index and optical absorption", "method": {"name": "r²SCAN+rVV10 by independent particles, moved to HSE06's gap, without excitons, local fields, phonons or spin–orbit coupling", "program": "dft", "known_error": "In our tests on three crystals of molecules or rare-gas atoms the refractive index was 6 to 9% too high, partly because their relaxed cells are denser than the measured ones."}, "notes": ["Local fields, which are strong in a molecule or a molecular ion, would lower the index most along its bonds, and can halve the birefringence, though they hardly changed a carbonate's.", "The onsets rest on HSE06's gap, which is too narrow in such crystals, and leave out excitons, which lower a real edge and so take back much of that error, or reverse it. In our two tests, that gap lay 0.3 and 0.4 eV above the measured edge of absorption.", "Coordinates of k are in the reciprocal axes of the conventional cell.", "The remaining notes are on the crystal's structure and ground state.", "In a crystal of molecules, the gap in r²SCAN+rVV10 was typically 35 to 45% narrower than by G₀W₀ in our tests."], "values": {"refractive_index_at_long_wavelengths": 1.84, "electronic_permittivity": 3.37, "refractive_index_at_589_nm": 1.9, "refractive_index_at_589_nm_by_polarisation": {"along b": 1.61, "along a": 1.97, "perpendicular to the ab plane": 2.09}, "birefringence_at_long_wavelengths": 0.418, "birefringence_at_589_nm": 0.48, "abbe_number": 17, "onset_of_direct_absorption_at_1_per_μm_eV": 3.7, "onset_above_band_gap_eV": 0.45, "onset_of_direct_absorption_at_10_per_μm_eV": 4.68, "direct_absorption_at_589_nm_per_μm": 0, "efficiency_of_an_ideal_solar_cell_0.5_μm_thick_by_direct_absorption_percent": 0.5}, "structure": {"cell": {"a": 6.433, "b": 3.587, "c": 23.048, "beta": 102.82}, "sites": [["C", "4g", 0.0175, 0.1161, 0.2195], ["C", "4g", 0.0862, 0.0978, 0.1035], ["C", "4g", 0.108, 0.221, 0.3861], ["C", "4g", 0.1419, 0.2305, 0.3284], ["C", "4g", 0.2116, 0.0061, 0.7084], ["C", "4g", 0.2462, 0.0152, 0.6511], ["C", "4g", 0.2811, 0.6555, 0.9356], ["H", "4g", 0.1105, 0.0912, 0.0585], ["H", "4g", 0.2934, 0.3318, 0.3216], ["H", "4g", 0.3335, 0.1049, 0.7456], ["H", "4g", 0.3722, 0.3761, 0.5207], ["H", "4g", 0.3958, 0.1172, 0.6429], ["O", "4g", 0.2481, 0.2799, 0.4889], ["O", "4g", 0.4443, 0.496, 0.427]], "relaxed_in": "r²SCAN+rVV10", "starting_structure": "a measured one from the Crystallography Open Database"}, "ground_state": {"method": "r²SCAN+rVV10", "program": "dft", "energy_above_hull_meV_per_atom": 169, "magnetic_order": "none"}, "notes_on_the_results": {"notes": ["Every transition is moved up by 0.69 eV, which makes the least direct gap 3.70 eV, as in HSE06. The band gap in HSE06 is 3.25 eV, and without phonons nothing is absorbed between the two.", "The transition across r²SCAN+rVV10's least direct gap, at the zone-boundary point k = (0.5, 0, 0), is weak: its Kane energy 2|p|²/m is 0.51 eV, as a mean over polarisations. That is summed over the 2 transitions within about 0.03 eV of the lowest. The first transition at that point whose mean Kane energy is 1 eV or more lies 1.01 eV higher.", "Some polarisation reaches 1 per μm at 3.70 eV, and at 4.44 eV all of them do, a spread of 0.74 eV. The first polarisation lies at 25° from a and the last at 41° from c, 87° apart.", "Up to 11 eV, the mean ε₂, smoothed by 0.1 eV, has 5 peaks, of which the lowest in energy and the most prominent are 0.89 at 4.0 eV, 7.6 at 5.2 eV, 3.3 at 5.8 eV and 3.9 at 6.7 eV.", "The remaining notes are on the crystal's structure and ground state.", "Its volume ends 8% smaller than in the measured structure from which it began. The calculation leaves out thermal and zero-point expansion."]}, "run_times": {"this_property": ["HSE06 single point with band energies (56 atoms, 24 k-points, bands at 4 k-points): 25 s on 32 vCPUs (AMD EPYC).", "r²SCAN+rVV10 single point with independent-particle optics (56 atoms, 32 k-points, 16-point k-mesh for the optics, 220 bands, k·p interpolation between the k-points): 37 s on 16 vCPUs (AMD EPYC).", "r²SCAN+rVV10 single point with independent-particle optics (56 atoms, 32 k-points, 1 k-point for the optics, 77 empty bands): 22 s on 16 vCPUs (AMD EPYC).", "Together these used 29 vCPU-minutes."]}}